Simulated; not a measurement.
{"formula": "HfIrPt", "space_group": "Cmcm", "property": "relaxed structure and formation energy", "method": {"name": "r²SCAN", "program": "our DFT code", "known_error": "On alloys and other crystals with few anions or none in our tests, it missed measured formation enthalpies by 0.05 eV per atom and volumes by 1.5% on average. Its competing phases and elements may have used any of our builds. Put on one zero, their energies agreed within 0.13 meV per atom in nine of ten, but about one magnetic run in fifty ended in another state."}, "notes": ["A learned potential took the relaxation's first steps, and DFT finished it. No distortion of lower symmetry was looked for, except any that an order of spins or orbitals brings, so the crystal may be unstable against one.", "The values with spin–orbit coupling rest on a further run, with no atom moved. All the others leave it out. In our tests on six compounds, our DFT code and VASP differed by 0.01 eV per atom on average in the coupling's effect on the formation energy.", "The hull is built from a list of measured and predicted phases of these elements, in the same method. Most of those were relaxed by a learned potential and then loosely by DFT, which in a few left the potential's cell as it was.", "In our tests the cohesive energies of 22 transition metals missed by 0.4 eV per atom on average, and a compound carries its elements' errors in proportion.", "The states at the Fermi level are averaged over about 0.1 eV.", "The formation energy is relative to hcp Hf, fcc Ir and fcc Pt.", "Our list of phases has no other structure of this formula, so none was compared."], "structure": {"cell": {"a": 3.845, "b": 12.807, "c": 3.989}, "sites": [["Hf", "4c", 0, 0.0942, 0.25], ["Ir", "4c", 0, 0.4193, 0.25], ["Pt", "4c", 0, 0.7473, 0.25]], "relaxed_in": "r²SCAN", "before_relaxation": {"source": "a calculated one from the Alexandria database", "space_group": "Cmcm", "cell": {"a": 3.872, "b": 12.885, "c": 4.002}, "sites": [["Hf", "4c", 0, 0.0944, 0.25], ["Ir", "4c", 0, 0.4198, 0.25], ["Pt", "4c", 0, 0.7479, 0.25]]}}, "values": {"formation_energy_eV_per_atom": -0.972, "energy_above_hull_meV_per_atom": 80, "cohesive_energy_eV_per_atom": 7.36, "band_gap_eV": 0.0, "states_at_fermi_level_per_eV_per_atom": 0.59, "unenhanced_sommerfeld_coefficient_mJ_per_K2_per_mol_of_atoms": 1.38, "density_g_per_cm3": 19.13, "volume_Å3_per_atom": 16.37, "magnetic_order": "none", "formation_energy_with_spin_orbit_eV_per_atom": -0.959, "band_gap_with_spin_orbit_eV": 0.0, "states_at_fermi_level_with_spin_orbit_per_eV_per_atom": 0.58, "dimensions_of_bonding": 3, "is_polar": false, "nearest_neighbours_Å": {"Hf–Pt": 2.75, "Hf–Ir": 2.78}, "neighbours": {"Hf": "4 Pt (2 at 2.75 and 2 at 2.85 Å), 6 Ir (4 at 2.78 and 2 at 2.95 Å) and 2 Hf at 3.13 Å [cuboctahedron]", "Ir": "6 Hf (4 at 2.78 and 2 at 2.95 Å), 2 Ir at 2.87 Å and 4 Pt at 2.92 Å [cuboctahedron]", "Pt": "4 Hf (2 at 2.75 and 2 at 2.85 Å), 4 Pt at 2.77 Å and 4 Ir at 2.92 Å [cuboctahedron]"}, "lowest_mixture_of_other_formulas": [{"formula": "HfPt3", "space_group": "P6_3/mmc", "share_of_atoms": 0.444, "formation_energy_eV_per_atom": -1.15, "structure_is_from": "the Materials Project"}, {"formula": "HfIr2", "space_group": "I4_1/amd", "share_of_atoms": 0.333, "formation_energy_eV_per_atom": -0.923, "structure_is_from": "OQMD"}, {"formula": "HfIr", "space_group": "Cmcm", "share_of_atoms": 0.222, "formation_energy_eV_per_atom": -1.053, "structure_is_by_analogy": true}], "energy_above_that_mixture_meV_per_atom": 80}, "notes_on_the_results": {"notes": ["No lower state came from starting with parallel or opposed spins."]}, "run_times": {"relaxation_and_ground_state": ["The learned potential PET-MAD, first guess at the structure, which DFT may not use (6 atoms): 15 s on 4 vCPUs (AMD EPYC).", "Our DFT code, r²SCAN single point, 9 runs: from 11 s (6 atoms, 336 k-points, light settings) to 41 s (12 atoms, 168 k-points, spin-polarised, light settings) on 4 vCPUs (Intel Xeon), summing to 3.5 min.", "Our DFT code, r²SCAN single point, 3 runs (12 atoms, spin-polarised, light settings): from 15 s to 27 s (both of those: 168 k-points) on 16 vCPUs (Intel Xeon), summing to 63 s.", "Our DFT code, r²SCAN relaxation (6 atoms, 400 k-points, 6 steps): 38 s on 4 vCPUs (Intel Xeon).", "Our DFT code, r²SCAN single point with band energies (6 atoms, 450 k-points, bands at 352 k-points): 10 s on 16 vCPUs (Intel Xeon).", "Our DFT code, r²SCAN single point with density of states (6 atoms, 288 k-points, 2,304-point k-mesh for the density of states): 22 s on 4 vCPUs (Intel Xeon).", "Our DFT code, r²SCAN+SOC single point with density of states (6 atoms, 288 k-points, 2,304-point k-mesh for the density of states): 42 s on 16 vCPUs (Intel Xeon).", "Together these used 50 vCPU-minutes."]}}